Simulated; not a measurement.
{"formula": "TiN", "space_group": "Fm-3m", "property": "the elastic constants, and the bulk, shear and Young's moduli", "method": {"name": "small strains, starting from the crystal as relaxed in BLYP", "program": "our DFT code", "run_in": "BLYP", "as_run": ["Our DFT code strained the relaxed crystal, in BLYP."], "in_general": "The cell is strained slightly along each independent direction, its atoms are relaxed, and the elastic constants are read from the stresses, in the ground state's own method and magnetic order. The moduli are Hill's means for a dense polycrystal at 0 K. They say how a perfect crystal gives at first, and nothing of when it yields or breaks. Our DFT code, VASP or ABINIT gives the forces and stresses, and our own scripts fit the constants to them. Outside our DFT code they also relax the atoms, and they correct VASP's stress for its cutoff."}, "notes": ["Our DFT code strained the relaxed crystal, in BLYP."], "structure": {"cell": {"a": 4.294}, "sites": [["Ti", "4a", 0, 0, 0], ["N", "4b", 0.5, 0.5, 0.5]], "relaxed_in": "BLYP", "starting_structure": "a measured one from the Crystallography Open Database"}, "values": {"bulk_modulus_in_GPa": 258, "shear_modulus_in_GPa": 173, "Young's_modulus_in_GPa": 424}, "notes_on_the_results": {"notes": ["Elastic constants in GPa (atoms relaxed under strains of about 2%): C₁₁ = 517, C₁₂ = 128, C₄₄ = 160.", "A polycrystal, by Hill's mean: bulk modulus 258 GPa, shear modulus 173 GPa, Young's modulus 424 GPa, Poisson's ratio 0.23."]}, "run_times": {"this_calculation": ["Our DFT code, BLYP relaxation in a fixed cell for the elastic constants, 2 runs (2 atoms, 27×27×27 k-mesh, 1 step): 3 to 5 s each on 16 vCPUs (Intel Xeon)."]}}